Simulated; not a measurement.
{"material": "amorphous Ta₅₉Nb₄₁ oxide", "family": "optical oxide films and glasses", "design": {"base": "Ta", "second": "Nb", "second_percent": 41, "third": null, "third_percent": 0, "fourth": null, "fourth_percent": 0}, "nominal_atomic_percent": {"Nb": 11.71, "O": 71.43, "Ta": 16.86}, "method": "One cell of this glass, which learned potentials quenched from the melt and DFT then relaxed. One cell's values scatter about the glass's. Springs kept the hot anions from pairing. So fast a quench leaves more disorder than a real glass has, and the composition may really crystallise or unmix. VASP then calculated the cells in r²SCAN+rVV10 at one k-point, without spin. A learned potential proposes how the ions follow a strain or a field, and directions in which it slides are pinned. That can leave one cell's modulus a fifth too high. The moduli are Voigt's averages, an upper bound. Neighbours are counted within 1.32 times the cation's usual distance to its three nearest anions, and their means are over the cations. The mean bond length averages each kind of bond's median. The formation energy is from the elements' crystals and molecules, with no correction. The electrons' responses are plain r²SCAN's. The spectrum is of independent electrons on a finer mesh, with the empty bands raised by HSE06's shift. Tauc's line is fitted where α is 30,000 to 200,000 per cm, and no gap is given where it ends well below the cells' lowest transitions. The index is at 633 nm, from ε∞ in a finite field, with that spectrum's dispersion.", "check_against_measurements": {"summary": "Against measurements on dense films and bulk glasses of oxides and oxynitrides, this method's mean error, and its root-mean-square error in a change, were: density 1% low and 5% (45 cases); Young's modulus 18% low and 21% (29 cases); index 1% high and 3% (34 cases); dielectric constant κ 3% low and 37% (76 cases); Tauc gap 13% low and 23% (31 cases, and 1 with no value). Over amorphous materials of all sorts, they were 1% high and 2% for 50 bond lengths, and 1% high and 13% for 53 coordination numbers. No formation energy or thermal conductivity was compared.", "properties": {"density": {"bar": "met", "least_change_taken_as_resolved": "12%"}, "Young's modulus": {"bar": "missed, with an error in a change of 21% (23% among films), against a bar of 11% and 64% for predicting no change", "least_change_taken_as_resolved": "26%"}, "refractive index": {"bar": "missed, with an error in a change of 4.1% among films, against a bar of 3.5% and 19% for predicting no change", "least_change_taken_as_resolved": "7%"}, "dielectric constant κ": {"bar": "missed, with an error in a change of 37% (45% among films), against a bar of 15% and 90% for predicting no change", "least_change_taken_as_resolved": "57%"}, "Tauc gap": {"bar": "missed, with an error in a change of 23%, against a bar of 9% and 39% for predicting no change", "least_change_taken_as_resolved": "26%"}, "mean bond length": {"bar": "missed, with an error in a change of 2.7% among films, against a bar of 2% and 22% for predicting no change", "least_change_taken_as_resolved": "4%"}, "mean coordination number": {"bar": "missed, with an error in a change of 13% (15% among films), against a bar of 10% and 69% for predicting no change", "least_change_taken_as_resolved": "17%"}}}, "atoms_in_the_cell": {"Nb": 11, "O": 70, "Ta": 17}, "density_g_per_cm3": 5.947, "youngs_modulus_gpa": 77.738, "mean_coordination": 5.5, "mean_bond_length_angstrom": 1.949, "formation_energy_ev_per_atom": -2.943, "static_dielectric_constant": 18.51, "refractive_index": 2.089, "tauc_gap_ev": 4.278, "bulk_modulus_gpa": 55.875, "shear_modulus_gpa": 30.651, "electronic_dielectric_constant": 4.164, "hse06_gap_between_levels_at_gamma_ev": 4.312, "failures": [], "structure_from_the_learned_potential": {"cubic_cell_side_angstrom": 11.373, "positions_angstrom": {"Nb": [[3.401, 5.74, 4.459], [1.207, 0.879, 7.785], [7.713, 2.383, 1.308], [7.98, 9.885, 10.03], [4.413, 10.959, 9.41], [6.881, 6.213, 4.927], [0.81, 10.734, 3.14], [7.424, 3.87, 7.791], [9.012, 9.116, 1.564], [0.198, 10.472, 0.079], [8.082, 6.055, 11.249]], "O": [[2.804, 2.23, 3.564], [4.869, 11.368, 7.527], [1.188, 9.361, 10.394], [7.584, 2.97, 6.192], [2.089, 10.66, 6.711], [3.699, 7.33, 0.255], [4.888, 9.009, 2.172], [10.968, 9.6, 1.891], [7.468, 10.729, 6.736], [11.201, 0.665, 1.722], [1.521, 5.508, 10.97], [4.467, 4.188, 3.758], [1.882, 10.692, 1.332], [4.872, 6.211, 5.441], [0.122, 10.321, 8.214], [6.237, 6.661, 3.157], [0.921, 5.084, 8.433], [0.561, 0.844, 4.158], [10.59, 3.131, 5.191], [2.078, 7.451, 9.069], [8.269, 2.653, 8.949], [9.033, 9.319, 8.479], [3.595, 6.311, 2.639], [4.142, 10.474, 11.318], [1.797, 2.328, 8.902], [8.66, 0.265, 9.845], [4.534, 0.724, 2.247], [0.491, 9.446, 4.425], [6.242, 6.489, 0.485], [6.838, 5.693, 7.02], [10.742, 3.608, 9.606], [9.8, 6.169, 10.215], [11.276, 0.597, 10.446], [6.14, 8.395, 7.41], [8.154, 4.823, 4.482], [4.079, 9.201, 5.741], [4.256, 1.467, 9.982], [1.104, 8.445, 6.908], [9.683, 9.801, 5.771], [8.872, 7.314, 1.293], [2.375, 7.336, 4.825], [0.901, 2.957, 0.257], [2.699, 10.238, 3.607], [8.537, 9.694, 3.267], [7.734, 7.677, 5.232], [7.381, 7.899, 9.827], [9.238, 2.846, 2.694], [7.869, 0.673, 1.42], [7.512, 9.563, 0.513], [2.09, 4.441, 5.028], [9.539, 2.402, 0.171], [10.752, 1.403, 7.975], [4.195, 3.365, 0.899], [6.393, 2.687, 2.687], [6.255, 10.484, 9.593], [10.329, 7.147, 7.554], [6.518, 2.73, 11.192], [7.355, 5.383, 9.494], [9.847, 9.66, 11.107], [3.825, 9.27, 8.728], [3.394, 4.351, 9.905], [6.239, 10.342, 4.672], [4.723, 6.477, 9.146], [8.526, 1.068, 4.608], [9.254, 4.623, 7.552], [1.596, 1.915, 6.293], [0.444, 3.386, 2.914], [2.386, 11.24, 9.09], [5.71, 3.483, 8.621], [8.233, 4.577, 0.793]], "Ta": [[4.898, 3.114, 10.304], [1.914, 9.319, 8.527], [8.884, 3.032, 4.629], [8.115, 10.67, 4.938], [10.464, 5.552, 8.576], [3.03, 6.371, 10.215], [10.402, 9.04, 7.282], [5.043, 7.168, 1.769], [6.392, 6.894, 8.547], [1.288, 3.844, 9.935], [1.29, 2.76, 4.565], [4.472, 2.73, 2.607], [10.972, 2.473, 1.516], [5.67, 10.009, 6.504], [3.791, 10.511, 1.767], [9.792, 1.784, 9.606], [2.232, 9.167, 5.358]]}}, "structure_relaxed_by_dft": {"cubic_cell_side_angstrom": 11.337, "positions_angstrom": {"Nb": [[3.424, 5.719, 4.462], [1.197, 0.866, 7.763], [7.718, 2.338, 1.294], [7.946, 9.836, 9.974], [4.38, 10.948, 9.395], [6.861, 6.243, 4.917], [0.796, 10.709, 3.121], [7.367, 3.828, 7.756], [8.948, 9.098, 1.558], [0.191, 10.428, 0.07], [8.051, 6.022, 11.201]], "O": [[2.828, 2.244, 3.581], [4.837, 0.056, 7.507], [1.187, 9.302, 10.356], [7.512, 2.953, 6.142], [2.106, 10.613, 6.716], [3.659, 7.356, 0.257], [4.869, 8.977, 2.186], [10.913, 9.58, 1.895], [7.46, 10.693, 6.739], [11.181, 0.663, 1.687], [1.48, 5.514, 10.935], [4.524, 4.173, 3.829], [1.88, 10.636, 1.328], [4.861, 6.244, 5.468], [0.111, 10.287, 8.177], [6.219, 6.684, 3.157], [0.922, 5.056, 8.383], [0.546, 0.861, 4.134], [10.556, 3.151, 5.166], [2.062, 7.408, 8.996], [8.214, 2.608, 8.9], [9.011, 9.262, 8.44], [3.58, 6.239, 2.616], [4.152, 10.46, 11.284], [1.79, 2.317, 8.863], [8.639, 0.25, 9.826], [4.552, 0.737, 2.25], [0.491, 9.423, 4.412], [6.189, 6.399, 0.482], [6.825, 5.677, 6.991], [10.695, 3.593, 9.572], [9.758, 6.141, 10.163], [11.243, 0.58, 10.384], [6.112, 8.379, 7.411], [8.13, 4.847, 4.475], [4.087, 9.173, 5.726], [4.205, 1.493, 9.972], [1.094, 8.412, 6.864], [9.668, 9.795, 5.728], [8.824, 7.294, 1.27], [2.38, 7.319, 4.781], [0.913, 2.938, 0.244], [2.7, 10.223, 3.606], [8.473, 9.643, 3.267], [7.695, 7.724, 5.243], [7.37, 7.832, 9.815], [9.239, 2.861, 2.676], [7.948, 0.628, 1.446], [7.448, 9.53, 0.498], [2.1, 4.437, 5.043], [9.521, 2.382, 0.16], [10.699, 1.407, 7.919], [4.244, 3.413, 0.946], [6.44, 2.666, 2.721], [6.233, 10.447, 9.519], [10.277, 7.098, 7.486], [6.511, 2.623, 11.15], [7.298, 5.322, 9.466], [9.795, 9.635, 11.072], [3.825, 9.245, 8.698], [3.362, 4.337, 9.907], [6.19, 10.381, 4.672], [4.686, 6.444, 9.118], [8.522, 1.079, 4.579], [9.197, 4.578, 7.522], [1.598, 1.892, 6.269], [0.48, 3.391, 2.899], [2.369, 11.204, 9.091], [5.654, 3.457, 8.59], [8.204, 4.524, 0.768]], "Ta": [[4.892, 3.122, 10.302], [1.91, 9.281, 8.494], [8.842, 3.048, 4.599], [8.081, 10.65, 4.919], [10.42, 5.516, 8.525], [3.004, 6.365, 10.191], [10.38, 8.995, 7.223], [5.01, 7.132, 1.753], [6.362, 6.861, 8.512], [1.287, 3.832, 9.901], [1.29, 2.767, 4.559], [4.514, 2.731, 2.643], [10.945, 2.48, 1.515], [5.646, 10.013, 6.515], [3.794, 10.483, 1.782], [9.762, 1.772, 9.561], [2.242, 9.135, 5.321]]}}, "run_times": ["melt and quench on the learned potential PET-MAD-S 1.6, 6 runs (98 atoms): 3,886 to 10,199 s each on 4 vCPUs (AMD EPYC, Intel Xeon).", "r²SCAN+rVV10 relaxation in VASP, 6 runs (98 atoms): 433 to 1,427 s each on 16 vCPUs (AMD EPYC, Intel Xeon).", "r²SCAN response to a field in VASP, 4 runs (98 atoms): 1,511 to 2,374 s each on 16 vCPUs (AMD EPYC, Intel Xeon).", "r²SCAN+rVV10 force constants in VASP, 4 runs (98 atoms): 533 to 854 s each on 16 vCPUs (AMD EPYC, Intel Xeon).", "r²SCAN+rVV10 elastic constants in VASP, 6 runs (98 atoms): 899 to 1,045 s each on 16 vCPUs (AMD EPYC, Intel Xeon).", "HSE06 levels in VASP, 4 runs (98 atoms): 208 to 426 s each on 16 vCPUs (AMD EPYC, Intel Xeon).", "r²SCAN optical spectrum in VASP, 4 runs (98 atoms): 503 to 952 s each on 16 vCPUs (AMD EPYC, Intel Xeon).", "r²SCAN response to a field in VASP (again, by damped steps, as the Born charges had missed their sum rule), 2 runs (98 atoms): 3,010 to 3,708 s each on 16 vCPUs (Intel Xeon)."]}